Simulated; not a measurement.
{"formula": "Ba3CaY3Te8", "space_group": "R-3m", "property": "optical response and colour of a metal", "method": {"name": "r²SCAN+rVV10", "program": "dft", "known_error": "In our tests on 21 metals, its reflectance near 633 nm missed the measured one by 4 percentage points in the median, but by 19 to 28 in copper, TiN and AuAl₂, and in an earlier test by 38 in VN."}, "notes": ["The spectrum is that of independent particles, without local fields or spin–orbit coupling. The free electrons' damping isn't calculated, but taken as 0.1 eV. The transitions between bands are smeared by 0.1 eV, and their lifetimes, which would smooth peaks and dips, are left out.", "A reflectance is a flat surface's at normal incidence, and the colour is that of its mirror reflection in daylight. They and ε are means over polarisations. The film is free-standing and has that mean ε, and the sunlight is AM1.5G. The sphere is far smaller than the wavelength, and a value for a range is a mean over photon energy.", "The lowest plasmon is taken as the first energy at which ε₁ rises through zero with an ε₂ under 2, or under 5 if that zero is sharp. The strongest peak of energy loss can lie far higher."], "values": {"unscreened_plasma_energy_of_free_electrons_eV": 2.13, "least_unscreened_plasma_energy_over_polarisations_eV": 2.07, "polarisation_of_plasmon_and_onset": "none, as they are those of the mean ε", "lowest_plasmon_eV": 0.82, "interband_onset_eV": null, "width_of_clear_window_above_plasmon_eV": 0.14, "reflectance_percent": {"450 nm": 31, "550 nm": 23, "633 nm": 20, "650 nm": 20}, "permittivity_at_633_nm": {"ε1": 6.8, "ε2": 0.53}, "interband_ε2": {"0.5 eV": 0.57, "0.75 eV": 0.12, "1 eV": 1.1, "1.25 eV": 0.33, "1.5 eV": 0.13, "2 eV": 0.46, "3 eV": 7.7, "5 eV": 7.9}, "colour_CIELAB": {"L*": 55, "a*": 1, "b*": -13, "C*": 13}, "sunlight_absorbed_by_an_opaque_piece_percent": 77, "daylight_through_a_10_nm_film_percent": 82, "width_of_hyperbolic_range_eV": 0.0, "absorption_of_a_small_sphere_in_water_um2_per_um3": {"400 to 700 nm": 3.1, "700 to 1350 nm": 1.8}, "mean_interband_ε2_from_800_to_2500_nm": 0.41}, "structure": {"cell": {"a": 9.013, "c": 23.566}, "sites": [["Ba", "9d", 0.5, 0, 0.5], ["Ca", "3a", 0, 0, 0], ["Y", "9e", 0.5, 0, 0], ["Te", "6c", 0, 0, 0.2609], ["Te", "18h", 0.1609, 0.8391, 0.5931]], "relaxed_in": "r²SCAN+rVV10", "starting_structure": "a calculated one from the Alexandria database"}, "ground_state": {"method": "r²SCAN+rVV10", "program": "dft", "energy_above_hull_meV_per_atom": 50, "magnetic_order": "none"}, "notes_on_the_results": {"notes": ["The free electrons' plasma energy is 2.13 eV (2.2 across c and 2.1 along c). With the transitions between bands, the lowest plasmon lies at 0.82 eV, where the mean ε₁ rises through zero and ε₂, with the free electrons' part, is 1.0.", "Up to 8 eV, the mean ε₂ of the transitions between bands has local peaks of 1.1 at 1.0 eV, 8.1 at 3.2 eV and 9.0 at 4.6 eV. It is already over 1 at 0.3 eV, the lowest energy that is looked at, so no onset is given. But it falls under 1 higher up. Counting only energies below 5 eV, it stays there longest from 1.05 eV, and that stretch ends at 2.53 eV. It stays under 1 from the plasmon up to 0.95 eV, which is a clear window of 0.14 eV.", "Between 0.5 and 5 eV, a small sphere of it in water absorbs with its most prominent peak at 0.69 eV, where its cross-section for each volume is 48 μm² per μm³ and ε is −3.4 + 1.5i. The sphere's plasmon needs ε₁ near −3.5 and a small ε₂.", "From 6.17 eV to 6.78 eV, ε₁ is negative for one polarisation and positive for another. But to count as hyperbolic it has to be larger in size than ε₂ in both, and no such range is 0.05 eV wide. Within that stretch it comes nearest at 6.33 eV, where ε is −0.88 + 6.8i across c and 0.95 + 7.2i along c.", "The remaining notes are on the crystal's structure and ground state.", "The ground state's Fermi level lies about 0.5 eV above a gap of about 1.0 eV, with 1 electron between them for every 15 atoms."]}, "run_times": {"this_property": ["r²SCAN+rVV10 single point with independent-particle optics (15 atoms, 5×5×5 k-mesh, 283 bands, k·p interpolation between the k-points): 60 s on 16 vCPUs (AMD EPYC)."]}}